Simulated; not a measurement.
{"material": "monolayer GeS on Au(110)", "family": "contacts to monolayer semiconductors", "design": {"channel": "GeS", "contact": "Au", "face": "(110)"}, "system": "monolayer GeS on Au(110)", "channel": "GeS", "contact": "Au", "contact_structure": "fcc", "contact_face": "(110)", "method": "One unstrained sheet on a slab of the contact, relaxed in r²SCAN+rVV10 by our DFT code, with 0.1 eV of Gaussian smearing, from a structure that the learned potential PET-MAD had chosen and relaxed. The free sheet's HSE06 band edges, with spin–orbit shifts from r²SCAN in VASP, are placed by the electrostatic potential at the sheet's innermost atoms. The values are the cells' weighted mean.", "check_against_measurements": {"summary": "Against published spectra of 18 monolayers on clean conductors (such as those of Bruix et al.), hole barriers were 0.20 eV off (root mean square, and 0.64 at worst), and the change from one channel to another 0.13 eV off, while three monolayer transistors' electron barriers (Xing et al. and Liu et al.) were 0.16 to 0.63 eV under the calculated ones. The change from one contact to another is much less sure: in those spectra it was 0.23 eV off, no better than predicting no change (0.20), and in devices, mostly of thicker flakes that were calculated as one sheet, it was 0.34 eV off against 0.42, a gain that rests on one laboratory's series, with only 5 of 14 large calculated changes measured at half their size or more. One more measured contact gave no result, as its relaxation didn't settle. A later comparison, with one spectrum each of MoSSe, WSSe, PtTe₂, phosphorene, arsenene and PbI₂ (such as that of Sakano et al.), was worse: their hole barriers were 0.38 eV off (0.73 for phosphorene), and a change of channel 0.41 eV, against 0.73 for predicting none. Beyond those, only the dichalcogenides of Mo and W, PtSe₂, InSe and GaSe were compared. The other properties, the metallic compounds and most of the other contacts weren't.", "properties": {"electron barrier": {"bar": "missed, with an error of 0.23 eV in a change of contact in spectra, against 0.20 for predicting no change, though it met the bar in devices and, over all the spectra, for a change of channel", "least_change_taken_as_resolved": "0.45 eV"}, "hole barrier": {"bar": "missed, with an error of 0.23 eV in a change of contact in spectra, against 0.20 for predicting no change, though it met the bar in devices and, over all the spectra, for a change of channel", "least_change_taken_as_resolved": "0.45 eV"}}, "failed": {"a barrier's change between two contacts, against spectra": "an error in a change of 0.23 eV, against a bar of 0.40 and 0.20 for predicting no change, though it beat that against devices"}}, "limits": "This is an ideal, clean and static contact to an undoped sheet, unlike a metal that is evaporated straight onto one. The free sheet's edges are moved rigidly, which leaves out the contact's screening of the gap and the mixing of their states. Barriers read from transistors can be far lower. Only pure Fe, Co and Ni have spin, and no charge density wave is looked for, though a contact's free top layer can relax into one. The sheet can shift one thin slab's work function by up to about 0.3 eV.", "caution": "Some of these results are doubtful; see the notes after them.", "definitions": "The electron barrier is the sheet's conduction edge less the Fermi level, and the hole barrier the Fermi level less its valence edge. The spacing is between the two facing planes of atoms. The work of separation parts the two without letting either relax.", "free_sheet": {"structure": "puckered", "lattice_A": [3.532, 4.607], "ionisation_energy_eV": 5.555, "electron_affinity_eV": 3.155}, "values": {"electron_barrier_eV": 1.013, "hole_barrier_eV": 1.387, "work_function_of_slab_underside_eV": 5.065, "vacuum_level_change_on_adding_sheet_eV": -0.725, "rigid_work_of_separation_J_per_m2": 1.061, "spacing_between_outer_planes_A": 2.349}, "cells": [{"contact_thickness": "6 planes", "contact_strains": [0.0305, -0.0337], "area_A2": 130.19, "weight": 0.5, "values": {"electron_barrier_eV": 1.038, "hole_barrier_eV": 1.362, "work_function_of_slab_underside_eV": 5.061, "vacuum_level_change_on_adding_sheet_eV": -0.687, "rigid_work_of_separation_J_per_m2": 1.058, "spacing_between_outer_planes_A": 2.353}, "largest_force_eV_per_A": 0.034, "structure_from_learned_potential": {"cell_A": [[-7.065, 0.0, 0.0], [-3.532, -18.427, 0.0], [0.0, 0.0, 26.347]], "symbols": ["Ge", "Ge", "S", "S", "Ge", "Ge", "S", "S", "Ge", "Ge", "S", "S", "Ge", "Ge", "S", "S", "Ge", "Ge", "S", "S", "Ge", "Ge", "S", "S", "Ge", "Ge", "S", "S", "Ge", "Ge", "S", "S", "Au", "Au", "Au", "Au", "Au", "Au", "Au", "Au", "Au", "Au", "Au", "Au", "Au", "Au", "Au", "Au", "Au", "Au", "Au", "Au", "Au", "Au", "Au", "Au", "Au", "Au", "Au", "Au", "Au", "Au", "Au", "Au", "Au", "Au", "Au", "Au", "Au", "Au", "Au", "Au", "Au", "Au", "Au", "Au", "Au", "Au", "Au", "Au", "Au", "Au", "Au", "Au", "Au", "Au", "Au", "Au", "Au", "Au", "Au", "Au", "Au", "Au", "Au", "Au", "Au", "Au"], "positions_A": [[-13.747, -14.708, 16.58], [-11.995, -12.373, 19.281], [-13.781, -13.951, 18.937], [-11.994, -11.721, 16.955], [-13.746, -10.182, 16.644], [-11.978, -7.804, 19.282], [-13.746, -9.411, 18.951], [-11.966, -7.185, 16.918], [-13.756, -5.714, 16.625], [-11.966, -3.226, 19.173], [-13.73, -4.822, 18.847], [-11.998, -2.524, 16.8], [-10.34, -14.715, 16.569], [-8.494, -12.39, 19.237], [-10.245, -13.985, 18.864], [-8.487, -11.694, 16.875], [-10.283, -10.044, 16.565], [-8.453, -7.837, 19.347], [-10.229, -9.405, 18.95], [-8.442, -7.234, 17.008], [-10.174, -5.602, 16.447], [-8.447, -3.248, 19.292], [-10.214, -4.792, 18.883], [-8.469, -2.578, 16.976], [-10.186, -0.936, 16.506], [-8.456, 1.414, 19.27], [-10.246, -0.131, 18.907], [-8.496, 2.086, 16.954], [-6.75, -1.025, 16.584], [-4.952, 1.423, 19.17], [-6.689, -0.188, 18.825], [-4.979, 2.17, 16.788], [-0.017, -0.003, 14.323], [-2.32, -1.621, 14.131], [-4.517, -3.375, 14.251], [-2.015, -6.651, 14.157], [-6.821, -4.962, 14.271], [-4.123, -8.462, 14.275], [-6.444, -9.981, 14.174], [-3.771, -13.494, 14.356], [-8.636, -11.767, 14.172], [-6.123, -15.019, 14.13], [-8.333, -16.795, 14.222], [-3.685, -15.967, 12.891], [-5.94, -17.563, 12.865], [-4.707, -0.831, 12.832], [-2.129, -4.154, 12.865], [-6.928, -2.523, 12.867], [-4.389, -5.868, 12.89], [-6.596, -7.512, 12.881], [-3.991, -10.959, 12.938], [-8.848, -9.202, 12.858], [-6.22, -12.545, 12.867], [-8.526, -14.248, 12.814], [-3.854, -13.401, 11.323], [-6.102, -15.076, 11.323], [-8.35, -16.752, 11.323], [-2.248, -1.675, 11.323], [-10.598, -18.427, 11.323], [-4.496, -3.35, 11.323], [-6.744, -5.026, 11.323], [-4.175, -8.376, 11.323], [-1.927, -6.701, 11.323], [-6.423, -10.051, 11.323], [-8.671, -11.726, 11.323], [-4.014, -10.889, 9.88], [-6.262, -12.564, 9.88], [-8.51, -14.239, 9.88], [-5.941, -17.589, 9.88], [-3.693, -15.914, 9.88], [-4.656, -0.838, 9.88], [-6.904, -2.513, 9.88], [-4.335, -5.863, 9.88], [-2.087, -4.188, 9.88], [-6.583, -7.538, 9.88], [-8.831, -9.213, 9.88], [-4.175, -8.376, 8.277], [-6.423, -10.051, 8.277], [-8.671, -11.726, 8.277], [-6.102, -15.076, 8.277], [-3.854, -13.401, 8.277], [-8.35, -16.752, 8.277], [0.0, 0.0, 8.277], [-4.496, -3.35, 8.277], [-2.248, -1.675, 8.277], [-6.744, -5.026, 8.277], [-1.927, -6.701, 8.277], [-4.335, -5.863, 7.0], [-6.583, -7.538, 7.0], [-8.831, -9.213, 7.0], [-6.262, -12.564, 7.0], [-4.014, -10.889, 7.0], [-8.51, -14.239, 7.0], [-3.693, -15.914, 7.0], [-4.656, -0.838, 7.0], [-5.941, -17.589, 7.0], [-6.904, -2.513, 7.0], [-2.087, -4.188, 7.0]]}, "structure_after_dft": {"cell_A": [[-7.065, 0.0, 0.0], [-3.532, -18.427, 0.0], [0.0, 0.0, 26.347]], "symbols": ["Ge", "Ge", "S", "S", "Ge", "Ge", "S", "S", "Ge", "Ge", "S", "S", "Ge", "Ge", "S", "S", "Ge", "Ge", "S", "S", "Ge", "Ge", "S", "S", "Ge", "Ge", "S", "S", "Ge", "Ge", "S", "S", "Au", "Au", "Au", "Au", "Au", "Au", "Au", "Au", "Au", "Au", "Au", "Au", "Au", "Au", "Au", "Au", "Au", "Au", "Au", "Au", "Au", "Au", "Au", "Au", "Au", "Au", "Au", "Au", "Au", "Au", "Au", "Au", "Au", "Au", "Au", "Au", "Au", "Au", "Au", "Au", "Au", "Au", "Au", "Au", "Au", "Au", "Au", "Au", "Au", "Au", "Au", "Au", "Au", "Au", "Au", "Au", "Au", "Au", "Au", "Au", "Au", "Au", "Au", "Au", "Au", "Au"], "positions_A": [[-13.751, -14.663, 16.509], [-11.984, -12.378, 19.209], [-13.775, -13.957, 18.925], [-11.997, -11.699, 16.882], [-13.753, -10.136, 16.577], [-11.962, -7.796, 19.208], [-13.735, -9.407, 18.945], [-11.953, -7.189, 16.828], [-13.748, -5.671, 16.553], [-11.953, -3.204, 19.085], [-13.716, -4.821, 18.812], [-11.966, -2.538, 16.685], [-10.314, -14.697, 16.48], [-8.478, -12.396, 19.166], [-10.231, -13.99, 18.809], [-8.467, -11.718, 16.774], [-10.257, -10.059, 16.501], [-8.44, -7.841, 19.279], [-10.213, -9.404, 18.903], [-8.426, -7.232, 16.916], [-10.151, -5.613, 16.369], [-8.432, -3.237, 19.198], [-10.206, -4.775, 18.839], [-8.464, -2.563, 16.868], [-10.174, -0.909, 16.416], [-8.443, 1.417, 19.17], [-10.241, -0.122, 18.867], [-8.5, 2.116, 16.855], [-6.729, -1.001, 16.48], [-4.94, 1.434, 19.083], [-6.676, -0.188, 18.75], [-4.948, 2.154, 16.682], [-0.007, -0.036, 14.189], [-2.307, -1.661, 14.066], [-4.541, -3.344, 14.146], [-1.995, -6.702, 14.111], [-6.806, -5.008, 14.158], [-4.167, -8.431, 14.172], [-6.454, -10.007, 14.09], [-3.791, -13.499, 14.232], [-8.642, -11.761, 14.113], [-6.129, -15.034, 14.064], [-8.349, -16.757, 14.119], [-3.696, -15.96, 12.827], [-5.939, -17.578, 12.829], [-4.692, -0.825, 12.792], [-2.133, -4.19, 12.824], [-6.938, -2.535, 12.805], [-4.379, -5.87, 12.848], [-6.604, -7.525, 12.821], [-3.998, -10.948, 12.891], [-8.861, -9.218, 12.813], [-6.223, -12.548, 12.823], [-8.522, -14.236, 12.774], [-3.854, -13.401, 11.273], [-6.102, -15.076, 11.273], [-8.35, -16.752, 11.273], [-2.248, -1.675, 11.273], [-10.598, -18.427, 11.273], [-4.496, -3.35, 11.273], [-6.744, -5.026, 11.273], [-4.175, -8.376, 11.273], [-1.927, -6.701, 11.273], [-6.423, -10.051, 11.273], [-8.671, -11.726, 11.273], [-4.014, -10.889, 9.892], [-6.262, -12.564, 9.892], [-8.51, -14.239, 9.892], [-5.941, -17.589, 9.892], [-3.693, -15.914, 9.892], [-4.656, -0.838, 9.892], [-6.904, -2.513, 9.892], [-4.335, -5.863, 9.892], [-2.087, -4.188, 9.892], [-6.583, -7.538, 9.892], [-8.831, -9.213, 9.892], [-4.175, -8.376, 8.308], [-6.423, -10.051, 8.308], [-8.671, -11.726, 8.308], [-6.102, -15.076, 8.308], [-3.854, -13.401, 8.308], [-8.35, -16.752, 8.308], [0.0, 0.0, 8.308], [-4.496, -3.35, 8.308], [-2.248, -1.675, 8.308], [-6.744, -5.026, 8.308], [-1.927, -6.701, 8.308], [-4.335, -5.863, 7.05], [-6.583, -7.538, 7.05], [-8.831, -9.213, 7.05], [-6.262, -12.564, 7.05], [-4.014, -10.889, 7.05], [-8.51, -14.239, 7.05], [-3.693, -15.914, 7.05], [-4.656, -0.838, 7.05], [-5.941, -17.589, 7.05], [-6.904, -2.513, 7.05], [-2.087, -4.188, 7.05]]}}, {"contact_thickness": "7 planes", "contact_strains": [0.0305, -0.0337], "area_A2": 130.19, "weight": 0.5, "values": {"electron_barrier_eV": 0.988, "hole_barrier_eV": 1.412, "work_function_of_slab_underside_eV": 5.07, "vacuum_level_change_on_adding_sheet_eV": -0.762, "rigid_work_of_separation_J_per_m2": 1.063, "spacing_between_outer_planes_A": 2.345}, "largest_force_eV_per_A": 0.016, "structure_from_learned_potential": {"cell_A": [[-7.065, 0.0, 0.0], [-3.532, -18.427, 0.0], [0.0, 0.0, 27.789]], "symbols": ["Ge", "Ge", "S", "S", "Ge", "Ge", "S", "S", "Ge", "Ge", "S", "S", "Ge", "Ge", "S", "S", "Ge", "Ge", "S", "S", "Ge", "Ge", "S", "S", "Ge", "Ge", "S", "S", "Ge", "Ge", "S", "S", "Au", "Au", "Au", "Au", "Au", "Au", "Au", "Au", "Au", "Au", "Au", "Au", "Au", "Au", "Au", "Au", "Au", "Au", "Au", "Au", "Au", "Au", "Au", "Au", "Au", "Au", "Au", "Au", "Au", "Au", "Au", "Au", "Au", "Au", "Au", "Au", "Au", "Au", "Au", "Au", "Au", "Au", "Au", "Au", "Au", "Au", "Au", "Au", "Au", "Au", "Au", "Au", "Au", "Au", "Au", "Au", "Au", "Au", "Au", "Au", "Au", "Au", "Au", "Au", "Au", "Au", "Au", "Au", "Au", "Au", "Au", "Au", "Au", "Au", "Au", "Au", "Au"], "positions_A": [[-12.751, -20.831, 18.078], [-10.96, -18.355, 20.632], [-12.72, -19.953, 20.305], [-10.994, -17.642, 18.255], [-12.813, -16.136, 18.044], [-11.008, -13.709, 20.64], [-12.747, -15.316, 20.294], [-11.031, -12.966, 18.252], [-12.858, -11.409, 18.031], [-11.003, -9.112, 20.719], [-12.761, -10.698, 20.342], [-10.999, -8.434, 18.354], [-9.164, -20.718, 17.906], [-7.438, -18.377, 20.752], [-9.208, -19.921, 20.346], [-7.461, -17.701, 18.437], [-9.179, -16.058, 17.979], [-7.45, -13.718, 20.739], [-9.24, -15.268, 20.377], [-7.477, -13.049, 18.42], [-9.199, -11.431, 18.054], [-7.449, -9.092, 20.748], [-9.231, -10.679, 20.405], [-7.44, -8.45, 18.416], [-9.197, -6.933, 18.102], [-7.429, -4.513, 20.704], [-9.195, -6.124, 20.379], [-7.424, -3.884, 18.34], [-5.721, -6.778, 18.007], [-3.903, -4.549, 20.789], [-5.679, -6.114, 20.392], [-3.9, -3.928, 18.457], [-0.018, -0.022, 15.711], [-2.316, -1.619, 15.736], [-4.579, -3.304, 15.623], [-1.961, -6.626, 15.649], [-6.71, -5.097, 15.731], [-4.148, -8.408, 15.636], [-6.318, -10.164, 15.812], [-3.829, -13.438, 15.67], [-8.682, -11.664, 15.601], [-6.092, -15.097, 15.785], [-8.406, -16.701, 15.6], [-3.729, -15.909, 14.285], [-5.957, -17.604, 14.324], [-4.69, -0.807, 14.328], [-2.103, -4.166, 14.335], [-6.954, -2.514, 14.344], [-4.361, -5.85, 14.324], [-6.567, -7.606, 14.413], [-4.019, -10.893, 14.269], [-8.789, -9.194, 14.333], [-6.248, -12.618, 14.349], [-8.493, -14.216, 14.333], [-3.854, -13.401, 12.812], [-6.102, -15.076, 12.812], [-8.35, -16.752, 12.812], [-2.248, -1.675, 12.812], [-10.598, -18.427, 12.812], [-4.496, -3.35, 12.812], [-6.744, -5.026, 12.812], [-4.175, -8.376, 12.812], [-1.927, -6.701, 12.812], [-6.423, -10.051, 12.812], [-8.671, -11.726, 12.812], [-4.014, -10.889, 11.298], [-6.262, -12.564, 11.298], [-8.51, -14.239, 11.298], [-5.941, -17.589, 11.298], [-3.693, -15.914, 11.298], [-4.656, -0.838, 11.298], [-6.904, -2.513, 11.298], [-4.335, -5.863, 11.298], [-2.087, -4.188, 11.298], [-6.583, -7.538, 11.298], [-8.831, -9.213, 11.298], [-4.175, -8.376, 9.879], [-6.423, -10.051, 9.879], [-8.671, -11.726, 9.879], [-6.102, -15.076, 9.879], [-3.854, -13.401, 9.879], [-8.35, -16.752, 9.879], [0.0, 0.0, 9.879], [-4.496, -3.35, 9.879], [-2.248, -1.675, 9.879], [-6.744, -5.026, 9.879], [-1.927, -6.701, 9.879], [-4.335, -5.863, 8.252], [-6.583, -7.538, 8.252], [-8.831, -9.213, 8.252], [-6.262, -12.564, 8.252], [-4.014, -10.889, 8.252], [-8.51, -14.239, 8.252], [-3.693, -15.914, 8.252], [-4.656, -0.838, 8.252], [-5.941, -17.589, 8.252], [-6.904, -2.513, 8.252], [-2.087, -4.188, 8.252], [-4.496, -3.35, 7.0], [-6.744, -5.026, 7.0], [-1.927, -6.701, 7.0], [-6.423, -10.051, 7.0], [-4.175, -8.376, 7.0], [-8.671, -11.726, 7.0], [-3.854, -13.401, 7.0], [-8.35, -16.752, 7.0], [-6.102, -15.076, 7.0], [-10.598, -18.427, 7.0], [-2.248, -1.675, 7.0]]}, "structure_after_dft": {"cell_A": [[-7.065, 0.0, 0.0], [-3.532, -18.427, 0.0], [0.0, 0.0, 27.789]], "symbols": ["Ge", "Ge", "S", "S", "Ge", "Ge", "S", "S", "Ge", "Ge", "S", "S", "Ge", "Ge", "S", "S", "Ge", "Ge", "S", "S", "Ge", "Ge", "S", "S", "Ge", "Ge", "S", "S", "Ge", "Ge", "S", "S", "Au", "Au", "Au", "Au", "Au", "Au", "Au", "Au", "Au", "Au", "Au", "Au", "Au", "Au", "Au", "Au", "Au", "Au", "Au", "Au", "Au", "Au", "Au", "Au", "Au", "Au", "Au", "Au", "Au", "Au", "Au", "Au", "Au", "Au", "Au", "Au", "Au", "Au", "Au", "Au", "Au", "Au", "Au", "Au", "Au", "Au", "Au", "Au", "Au", "Au", "Au", "Au", "Au", "Au", "Au", "Au", "Au", "Au", "Au", "Au", "Au", "Au", "Au", "Au", "Au", "Au", "Au", "Au", "Au", "Au", "Au", "Au", "Au", "Au", "Au", "Au", "Au"], "positions_A": [[-12.744, -20.808, 18.023], [-10.95, -18.341, 20.567], [-12.709, -19.957, 20.28], [-10.966, -17.66, 18.171], [-12.795, -16.12, 17.966], [-10.999, -13.703, 20.583], [-12.736, -15.32, 20.241], [-11.006, -12.982, 18.187], [-12.836, -11.395, 17.972], [-10.996, -9.117, 20.676], [-12.753, -10.703, 20.316], [-10.978, -8.459, 18.29], [-9.15, -20.733, 17.847], [-7.426, -18.37, 20.674], [-9.201, -19.909, 20.326], [-7.464, -17.687, 18.35], [-9.177, -16.021, 17.925], [-7.435, -13.711, 20.659], [-9.231, -15.262, 20.369], [-7.492, -13.018, 18.346], [-9.212, -11.369, 18.023], [-7.438, -9.09, 20.704], [-9.225, -10.681, 20.432], [-7.45, -8.424, 18.372], [-9.21, -6.867, 18.071], [-7.414, -4.506, 20.663], [-9.192, -6.117, 20.418], [-7.415, -3.907, 18.28], [-5.694, -6.796, 17.978], [-3.902, -4.546, 20.748], [-5.668, -6.116, 20.382], [-3.892, -3.937, 18.39], [-0.027, 0.008, 15.648], [-2.298, -1.656, 15.652], [-4.553, -3.359, 15.599], [-1.96, -6.656, 15.591], [-6.745, -5.06, 15.661], [-4.142, -8.418, 15.613], [-6.348, -10.152, 15.727], [-3.832, -13.414, 15.624], [-8.689, -11.681, 15.566], [-6.089, -15.11, 15.692], [-8.393, -16.736, 15.566], [-3.715, -15.903, 14.261], [-5.961, -17.608, 14.283], [-4.689, -0.835, 14.3], [-2.104, -4.178, 14.288], [-6.94, -2.51, 14.316], [-4.365, -5.87, 14.286], [-6.567, -7.591, 14.386], [-4.018, -10.89, 14.243], [-8.79, -9.198, 14.297], [-6.254, -12.611, 14.313], [-8.497, -14.227, 14.306], [-3.854, -13.401, 12.789], [-6.102, -15.076, 12.789], [-8.35, -16.752, 12.789], [-2.248, -1.675, 12.789], [-10.598, -18.427, 12.789], [-4.496, -3.35, 12.789], [-6.744, -5.026, 12.789], [-4.175, -8.376, 12.789], [-1.927, -6.701, 12.789], [-6.423, -10.051, 12.789], [-8.671, -11.726, 12.789], [-4.014, -10.889, 11.325], [-6.262, -12.564, 11.325], [-8.51, -14.239, 11.325], [-5.941, -17.589, 11.325], [-3.693, -15.914, 11.325], [-4.656, -0.838, 11.325], [-6.904, -2.513, 11.325], [-4.335, -5.863, 11.325], [-2.087, -4.188, 11.325], [-6.583, -7.538, 11.325], [-8.831, -9.213, 11.325], [-4.175, -8.376, 9.927], [-6.423, -10.051, 9.927], [-8.671, -11.726, 9.927], [-6.102, -15.076, 9.927], [-3.854, -13.401, 9.927], [-8.35, -16.752, 9.927], [0.0, 0.0, 9.927], [-4.496, -3.35, 9.927], [-2.248, -1.675, 9.927], [-6.744, -5.026, 9.927], [-1.927, -6.701, 9.927], [-4.335, -5.863, 8.335], [-6.583, -7.538, 8.335], [-8.831, -9.213, 8.335], [-6.262, -12.564, 8.335], [-4.014, -10.889, 8.335], [-8.51, -14.239, 8.335], [-3.693, -15.914, 8.335], [-4.656, -0.838, 8.335], [-5.941, -17.589, 8.335], [-6.904, -2.513, 8.335], [-2.087, -4.188, 8.335], [-4.496, -3.35, 7.09], [-6.744, -5.026, 7.09], [-1.927, -6.701, 7.09], [-6.423, -10.051, 7.09], [-4.175, -8.376, 7.09], [-8.671, -11.726, 7.09], [-3.854, -13.401, 7.09], [-8.35, -16.752, 7.09], [-6.102, -15.076, 7.09], [-10.598, -18.427, 7.09], [-2.248, -1.675, 7.09]]}}], "notes_on_the_results": {"notes": ["the sheet is chemically bound, by over 1 J/m², so mixed states may lie in its gap, and the barriers only say where the free sheet's edges would lie"]}, "run_times": ["starting structure from the learned potential PET-MAD, 2 runs (98 to 109 atoms): 63 to 88 s each on 16 vCPUs (AMD EPYC).", "r²SCAN+rVV10 relaxation in our DFT code, 2 runs (98 to 109 atoms): 402 to 757 s each on 60 vCPUs (AMD EPYC, Intel Xeon).", "r²SCAN+rVV10 single point in our DFT code, 2 runs (98 to 109 atoms): 117 to 375 s each on 60 vCPUs (AMD EPYC, Intel Xeon).", "r²SCAN+rVV10 single points on the whole and its two parts in our DFT code, 2 runs (98 to 109 atoms): 158 to 394 s each on 60 vCPUs (AMD EPYC)."]}